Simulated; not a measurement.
{"formula": "BaAg2BiAs", "space_group": "P4/nmm", "property": "relaxed structure and formation energy", "method": {"name": "r²SCAN+rVV10", "program": "our DFT code"}, "notes": ["A learned potential took the relaxation's first steps, and DFT finished it. No distortion of lower symmetry was looked for, except any that an order of spins or orbitals brings, so the crystal may be unstable against one.", "The values with spin–orbit coupling rest on a further run, with no atom moved. All the others leave it out. In our tests on six compounds, our DFT code and VASP differed by 0.01 eV per atom on average in the coupling's effect on the formation energy.", "The hull is built from a list of measured and predicted phases of these elements, in the same method. Most of those were relaxed by a learned potential and then loosely by DFT, which in a few left the potential's cell as it was.", "In our tests the cohesive energies of 22 transition metals missed by 0.4 eV per atom on average, and a compound carries its elements' errors in proportion.", "Without spin–orbit coupling, which lowers free atoms of Tl, Pb, Bi and Po, the cohesive energy is too high.", "The states at the Fermi level are averaged over about 0.1 eV.", "A label such as Ag1 counts that element's sites, in the structure's order.", "The formation energy is relative to bcc Ba, fcc Ag, rhombohedral Bi and grey As.", "Our list of phases has no other structure of this formula, so none was compared."], "structure": {"origin_choice": 2, "cell": {"a": 4.702, "c": 11.658}, "sites": [["Ba", "2c", 0.25, 0.25, 0.2197], ["Ag", "2a", 0.75, 0.25, 0], ["Ag", "2c", 0.25, 0.25, 0.6577], ["Bi", "2b", 0.75, 0.25, 0.5], ["As", "2c", 0.25, 0.25, 0.8763]], "relaxed_in": "r²SCAN+rVV10", "before_relaxation": {"source": "a calculated one from the Open Quantum Materials Database", "space_group": "P4/nmm", "origin_choice": 2, "cell": {"a": 4.759, "c": 11.798}, "sites": [["Ba", "2c", 0.25, 0.25, 0.2209], ["Ag", "2a", 0.75, 0.25, 0], ["Ag", "2c", 0.25, 0.25, 0.6584], ["Bi", "2b", 0.75, 0.25, 0.5], ["As", "2c", 0.25, 0.25, 0.8772]]}}, "values": {"formation_energy_eV_per_atom": -0.549, "energy_above_hull_meV_per_atom": 20, "cohesive_energy_eV_per_atom": 3.38, "band_gap_eV": 0.0, "states_at_fermi_level_per_eV_per_atom": 0.25, "unenhanced_sommerfeld_coefficient_mJ_per_K2_per_mol_of_atoms": 0.6, "density_g_per_cm3": 8.21, "volume_Å3_per_atom": 25.78, "magnetic_order": "none", "formation_energy_with_spin_orbit_eV_per_atom": -0.538, "band_gap_with_spin_orbit_eV": 0.0, "states_at_fermi_level_with_spin_orbit_per_eV_per_atom": 0.27, "dimensions_of_bonding": 3, "is_polar": false, "nearest_neighbours_Å": {"Ag–As": 2.55, "Ag–Bi": 2.98, "Ba–Ag": 3.48}, "neighbours": {"Ba": "8 Ag (4 at 3.48 and 4 at 3.62 Å), 4 As at 3.51 Å and 4 Bi at 4.03 Å [1 more As at 4.00 Å]", "Ag1": "4 As at 2.76 Å, 4 Ag at 3.33 Å and 4 Ba at 3.48 Å [AgAs₄ tetrahedron, angles 106 to 117°]", "Ag2": "1 As at 2.55 Å, 4 Bi at 2.98 Å and 4 Ba at 3.62 Å", "Bi": "4 Ag at 2.98 Å, 4 Bi at 3.33 Å and 4 Ba at 4.03 Å [distorted cuboctahedron]", "As": "5 Ag (1 at 2.55 and 4 at 2.76 Å) and 4 Ba at 3.51 Å"}, "lowest_mixture_of_other_formulas": [{"formula": "BaAgAs", "space_group": "P6_3/mmc", "share_of_atoms": 0.6, "formation_energy_eV_per_atom": -0.948, "structure_is_from": "the Materials Project"}, {"formula": "Ag", "share_of_atoms": 0.2}, {"formula": "Bi", "share_of_atoms": 0.2}], "energy_above_that_mixture_meV_per_atom": 20}, "notes_on_the_results": {"notes": ["Through its 4 As, Ba shares edges with 4 Ba and 4 Ag, and corners with 4 Ba (Ba–As–Ba 143°) and 12 Ag. Through its 4 As, Ag1 shares edges with 4 Ba and 4 Ag, and corners with 8 Ba and 8 Ag (Ag–As–Ag 117 to 122°). Through its 1 As, Ag2 shares corners with 4 Ba and 4 Ag (Ag–As–Ag 122°). That count leaves out Bi.", "No lower state came from starting with parallel spins.", "Its electrons could fill whole bands, but these overlap the next by at least 1.13 eV."], "on_the_method": {"known_error": "On compounds with a large volume per atom in our tests, it missed measured formation enthalpies by 0.06 eV per atom and volumes by 1.7% on average. Its competing phases and elements may have used any of our builds. Put on one zero, their energies agreed within 0.13 meV per atom in nine of ten, but about one magnetic run in fifty ended in another state."}}, "run_times": {"relaxation_and_ground_state": ["The learned potential PET-MAD, first guess at the structure, which DFT may not use (10 atoms): 10 s on 4 vCPUs (AMD EPYC).", "Our DFT code, r²SCAN+rVV10 single point, 5 runs (10 atoms): from 9 s (128 k-points, light settings) to 19 s (384 k-points) on 4 vCPUs (AMD EPYC), summing to 71 s.", "Our DFT code, r²SCAN+rVV10 relaxation (10 atoms, 144 k-points, 5 steps): 10 s on 16 vCPUs (AMD EPYC).", "Our DFT code, r²SCAN+rVV10 single point with band energies (10 atoms, 196 k-points, bands at 101 k-points): 13 s on 16 vCPUs (AMD EPYC).", "Our DFT code, r²SCAN+rVV10 single point with density of states (10 atoms, 72 k-points, 576-point k-mesh for the density of states): 12 s on 16 vCPUs (AMD EPYC).", "Our DFT code, r²SCAN+rVV10+SOC single point with density of states (10 atoms, 72 k-points, 576-point k-mesh for the density of states): 27 s on 16 vCPUs (AMD EPYC).", "Together these used 22 vCPU-minutes."]}}